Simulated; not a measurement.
{"formula": "La6CrSn2S14", "space_group": "P1", "property": "relaxed structure and formation energy", "method": {"name": "r²SCAN", "program": "dft", "known_error": "On compounds other than oxides and halides in our tests, it missed measured formation enthalpies by 0.06 eV per atom and volumes by 1.6% on average. Its competing phases and elements may have used any of our builds. Put on one zero, their energies agreed within 0.13 meV per atom in nine of ten, but about one magnetic run in fifty ended in another state."}, "notes": ["The values with spin–orbit coupling rest on a further run, with no atom moved and the spins started along c. All the others leave it out.", "The hull is built from a list of measured and predicted phases of these elements, in the same method. Most of those were relaxed by a learned potential and then loosely by DFT, which in a few left the potential's cell as it was.", "In our tests the cohesive energies of 22 transition metals missed by 0.4 eV per atom on average, and a compound carries its elements' errors in proportion.", "A label such as La1 counts that element's sites, in the structure's order.", "Our list of phases has no other structure of this formula, so none was compared.", "Its gap is called direct or indirect in the zone of the magnetic cell, which is twice as large as the crystal's primitive cell and folds its bands.", "r²SCAN can choose the wrong magnetic order, or give one to a crystal that really has none."], "caution": "Some of these results are doubtful; see the notes after them.", "values": {"formation_energy_eV_per_atom": -1.868, "energy_above_hull_meV_per_atom": 23, "cohesive_energy_eV_per_atom": 5.13, "band_gap_eV": 0.86, "gap_is_direct": false, "least_direct_gap_eV": 0.89, "density_g_per_cm3": 4.64, "volume_Å3_per_atom": 24.44, "magnetic_order": "antiferromagnetic", "kind_of_order_is_decided_in_this_method": true, "net_moment_μB_per_formula_unit": 0.0, "formation_energy_with_spin_orbit_eV_per_atom": -1.868, "band_gap_with_spin_orbit_eV": 0.85, "dimensions_of_bonding": 3, "is_polar": true, "nearest_neighbours_Å": {"Sn–S": 2.35, "Cr–S": 2.5, "La–S": 2.81}, "neighbours": {"La1, La2, La3 and La4": "8 S at 2.81 to 3.36 Å", "La5": "8 S at 2.83 to 3.50 Å and 1 Cr at 3.48 Å", "La6": "8 S (7 at 2.87 to 3.14 and 1 at 3.51 Å) and 1 Cr at 3.50 Å", "Cr": "6 S (4 at 2.50 to 2.51 and 2 at 2.83 to 2.86 Å) and 5 La at 3.48 to 3.60 Å [CrS₆ octahedron, uneven bonds, angles 85 to 95°]", "Sn1 and Sn2": "4 S at 2.35 to 2.41 Å [SnS₄ tetrahedron, angles 102 to 117°]", "S1": "4 La (3 at 2.81 to 2.98 and 1 at 3.36 Å) and 1 Cr at 2.83 Å", "S2 and S3": "1 Cr at 2.50 to 2.51 Å and 4 La (3 at 2.85 to 2.94 and 1 at 3.50 to 3.51 Å)", "S4, S5, S6, S7, S11, S12, S13 and S14": "1 Sn at 2.35 to 2.41 Å and 3 La at 2.94 to 3.14 Å", "S8 and S9": "1 Cr at 2.50 to 2.51 Å and 4 La at 2.88 to 3.25 Å", "S10": "4 La at 2.83 to 3.34 Å and 1 Cr at 2.86 Å"}, "shortest_distances_of_other_pairs_Å": {"La–Sn": 3.79}, "lowest_mixture_of_other_formulas": [{"formula": "La2SnS5", "space_group": "Pbam", "share_of_atoms": 0.522, "formation_energy_eV_per_atom": -1.784, "structure_is_from": "the Materials Project"}, {"formula": "La2S3", "space_group": "Pnma", "share_of_atoms": 0.217, "formation_energy_eV_per_atom": -2.517, "structure_is_from": "the Materials Project"}, {"formula": "LaCrS3", "space_group": "Pnma", "share_of_atoms": 0.217, "formation_energy_eV_per_atom": -1.802, "structure_is_from": "the Materials Project"}, {"formula": "SnS", "space_group": "Pnma", "share_of_atoms": 0.043, "formation_energy_eV_per_atom": -0.488, "structure_is_from": "the Materials Project"}], "energy_above_that_mixture_meV_per_atom": 23}, "structure": {"cell": {"a": 6.059, "b": 10.254, "c": 10.36, "alpha": 60.85, "beta": 89.52, "gamma": 89.92}, "sites": [["La", "1a", 0, 0, 0], ["La", "1a", 0.0004, 0.0938, 0.4173], ["La", "1a", 0.0065, 0.577, 0.505], ["La", "1a", 0.5005, 0.4507, 0.2758], ["La", "1a", 0.5044, 0.3522, 0.8629], ["La", "1a", 0.5064, 0.8675, 0.7723], ["Cr", "1a", 0.2811, 0.2243, 0.6367], ["Sn", "1a", 0.4242, 0.8943, 0.3029], ["Sn", "1a", 0.9302, 0.5515, 0.9733], ["S", "1a", 0.032, 0.3856, 0.3759], ["S", "1a", 0.0552, 0.3125, 0.7827], ["S", "1a", 0.057, 0.9901, 0.7305], ["S", "1a", 0.2582, 0.1354, 0.1576], ["S", "1a", 0.2589, 0.739, 0.216], ["S", "1a", 0.2603, 0.8027, 0.544], ["S", "1a", 0.3181, 0.5586, 0.9678], ["S", "1a", 0.5014, 0.4595, 0.5491], ["S", "1a", 0.5067, 0.1374, 0.49], ["S", "1a", 0.5309, 0.0605, 0.9003], ["S", "1a", 0.7629, 0.3101, 0.1208], ["S", "1a", 0.7635, 0.7111, 0.0553], ["S", "1a", 0.7685, 0.6417, 0.7325], ["S", "1a", 0.8124, 0.8876, 0.3109]], "relaxed_in": "r²SCAN", "before_relaxation": {"source": "a guess, made by putting other elements into a known structure and scaling its cell", "space_group": "P3", "cell": {"a": 10.45, "c": 5.932}, "sites": [["La", "3d", 0.1266, 0.3564, 0], ["La", "3d", 0.3556, 0.2282, 0.4985], ["Cr", "1a", 0, 0, 0.7684], ["Sn", "1b", "1/3", "2/3", 0.4153], ["Sn", "1c", "2/3", "1/3", 0.9103], ["S", "1b", "1/3", "2/3", 0.7895], ["S", "1c", "2/3", "1/3", 0.285], ["S", "3d", 0.0866, 0.2386, 0.5374], ["S", "3d", 0.1064, 0.587, 0.2658], ["S", "3d", 0.2389, 0.1542, 0.0023], ["S", "3d", 0.5206, 0.1058, 0.7617]]}}, "notes_on_the_results": {"notes": ["DFT reaches this structure both by itself and after a learned potential has taken the relaxation's first steps. No distortion of lower symmetry was looked for, except any that an order of spins or orbitals brings, so the crystal may be unstable against one.", "The crystal's relaxation began in space group P3 with 23 atoms in the primitive cell, and didn't keep that symmetry.", "Through its 8 S, each La shares faces with 2 La and 1 Cr, edges with 4 La and 1 Sn, and corners with 6 La, 1 Cr and 2 Sn. Through its 6 S, Cr shares faces with 6 La, and corners with 6 La. Through its 4 S, each Sn shares edges with 3 La, and corners with 6 La.", "The formation energy is relative to double hcp La, antiferromagnetic bcc Cr, grey Sn and orthorhombic S₈.", "The starting structure's symmetry leaves electrons in a partly filled degenerate level, so strains that split it were tried too, and led to this state.", "Without a U, the gap in r²SCAN of a compound with moments on an open d shell can be several times too narrow."]}, "run_times": {"relaxation_and_ground_state": ["The learned potential PET-OMat, first guess at the structure, which DFT may not use (23 atoms): 9 s on 4 vCPUs (Intel Xeon).", "r²SCAN single point, 2 runs (23 atoms, 24 k-points, spin-polarised): 36 to 37 s each on 4 vCPUs (AMD EPYC).", "r²SCAN single point, 19 runs (spin-polarised): from 13 s (23 atoms, 24 k-points, light settings) to 86 s (46 atoms, 48 k-points) on 16 vCPUs (AMD EPYC), summing to 11 min.", "r²SCAN relaxation, 4 runs (spin-polarised): from 40 s (23 atoms, 36 k-points, 6 steps) to 4.1 min (46 atoms, 3×3×3 k-mesh, 6 steps) on 16 vCPUs (AMD EPYC), summing to 7.9 min.", "r²SCAN single point with band energies, 3 runs (46 atoms, spin-polarised): from 57 s (12 k-points, bands at 13 k-points) to 8.2 min (48 k-points, bands at 120 k-points) on 16 vCPUs (AMD EPYC), summing to 12 min.", "r²SCAN+SOC single point with band energies (46 atoms, 12 k-points, bands at 13 k-points): 3.2 min on 16 vCPUs (AMD EPYC).", "Together these used 9.3 vCPU-hours."]}}